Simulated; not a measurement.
{"material": "amorphous Hf₅₁Si₃₃Mg₁₆ oxide", "family": "amorphous high-κ oxides", "design": {"base": "Hf", "second": "Si", "second_percent": 33, "third": "Mg", "third_percent": 16, "fourth": null, "fourth_percent": 0, "nitrogen": 0}, "nominal_atomic_percent": {"Hf": 17.96, "Mg": 5.63, "O": 64.79, "Si": 11.62}, "method": "One cell of this glass, which learned potentials quenched from the melt and DFT then relaxed. One cell's values scatter about the glass's. Springs kept the hot anions from pairing. So fast a quench leaves more disorder than a real glass has, and the composition may really crystallise or unmix. VASP then calculated the cells in r²SCAN+rVV10 at one k-point, without spin. A cell counts as relaxed if no force is over 0.15 eV/Å. A learned potential proposes how the ions follow a strain or a field, and directions in which it slides are pinned. That can leave one cell's modulus a fifth too high. The moduli are Voigt's averages, an upper bound. Neighbours are counted within 1.32 times the cation's usual distance to its three nearest anions, and their means are over the cations. The mean bond length averages each kind of bond's median. The formation energy is from the elements' crystals and molecules, whose runs had their own cutoff and k-meshes, with no correction. The electrons' responses are plain r²SCAN's. The spectrum is of independent electrons on a finer mesh, with the empty bands raised by HSE06's shift. Tauc's line is fitted where α is 30,000 to 200,000 per cm, and no gap is given where it ends well below the cells' lowest transitions. The index is at 633 nm, from ε∞ in a finite field, with that spectrum's dispersion.", "check_against_measurements": {"summary": "Against measurements on dense films and bulk glasses of oxides and oxynitrides, this method's mean error, and its root-mean-square error in a change, were: density 1% low and 5% (45 cases); Young's modulus 18% low and 21% (29 cases); index 1% high and 3% (34 cases); dielectric constant κ 3% low and 37% (76 cases); Tauc gap 13% low and 23% (31 cases, and 1 with no value). Over amorphous materials of all sorts, they were 1% high and 2% for 50 bond lengths, and 1% high and 13% for 53 coordination numbers. No formation energy or thermal conductivity was compared.", "properties": {"density": {"bar": "met", "least_change_taken_as_resolved": "12%"}, "Young's modulus": {"bar": "missed, with an error in a change of 21% (23% among films), against a bar of 11% and 64% for predicting no change", "least_change_taken_as_resolved": "26%"}, "refractive index": {"bar": "missed, with an error in a change of 4.1% among films, against a bar of 3.5% and 19% for predicting no change", "least_change_taken_as_resolved": "7%"}, "dielectric constant κ": {"bar": "missed, with an error in a change of 37% (45% among films), against a bar of 15% and 90% for predicting no change", "least_change_taken_as_resolved": "57%"}, "Tauc gap": {"bar": "missed, with an error in a change of 23%, against a bar of 9% and 39% for predicting no change", "least_change_taken_as_resolved": "26%"}, "mean bond length": {"bar": "missed, with an error in a change of 2.7% among films, against a bar of 2% and 22% for predicting no change", "least_change_taken_as_resolved": "4%"}, "mean coordination number": {"bar": "missed, with an error in a change of 13% (15% among films), against a bar of 10% and 69% for predicting no change", "least_change_taken_as_resolved": "17%"}}}, "atoms_in_the_cell": {"Hf": 18, "Mg": 5, "O": 63, "Si": 11}, "density_g_per_cm3": 6.529, "youngs_modulus_gpa": 127.465, "mean_coordination": 5.441, "mean_bond_length_angstrom": 1.987, "formation_energy_ev_per_atom": -3.386, "bulk_modulus_gpa": 104.453, "shear_modulus_gpa": 49.153, "failures": [], "structure_from_the_learned_potential": {"cubic_cell_side_angstrom": 10.596, "positions_angstrom": {"Hf": [[7.728, 1.952, 8.788], [2.106, 9.483, 9.124], [0.397, 3.263, 7.919], [3.724, 2.811, 6.245], [10.569, 3.614, 4.363], [8.44, 3.113, 1.645], [0.816, 4.319, 0.761], [2.702, 2.191, 3.126], [6.023, 0.966, 1.502], [1.049, 9.088, 3.026], [4.9, 8.1, 3.257], [8.472, 10.149, 3.198], [2.385, 5.918, 3.465], [9.274, 6.715, 2.712], [7.097, 7.039, 8.173], [5.339, 4.232, 3.191], [0.84, 0.862, 0.873], [3.335, 2.569, 9.987]], "Mg": [[7.441, 10.238, 6.503], [0.054, 0.949, 5.615], [7.616, 2.109, 4.84], [4.127, 7.715, 6.324], [4.83, 7.787, 9.716]], "O": [[9.683, 8.584, 3.521], [4.761, 2.449, 2.383], [2.255, 2.582, 1.134], [4.491, 9.232, 5.079], [7.512, 8.217, 6.381], [8.172, 6.378, 4.311], [2.111, 0.307, 2.418], [4.39, 5.943, 2.884], [8.161, 7.486, 1.302], [8.804, 3.362, 3.611], [10.311, 2.556, 1.072], [5.041, 10.37, 2.957], [8.822, 0.457, 4.949], [4.989, 1.178, 10.333], [0.7, 6.945, 2.86], [1.715, 3.648, 9.544], [7.282, 5.47, 6.913], [6.668, 4.315, 1.422], [0.78, 1.21, 7.488], [7.414, 2.765, 6.872], [6.185, 0.698, 5.296], [4.555, 4.032, 10.467], [1.406, 8.648, 0.922], [3.942, 1.654, 8.076], [4.168, 9.683, 9.021], [1.064, 9.874, 5.068], [2.805, 7.627, 9.762], [5.63, 6.941, 4.854], [0.713, 5.614, 7.641], [5.034, 4.036, 6.978], [7.455, 1.54, 2.807], [6.416, 3.847, 4.815], [1.431, 4.119, 2.825], [0.645, 5.379, 4.922], [10.196, 10.547, 2.186], [0.357, 9.473, 7.777], [5.464, 8.083, 1.261], [6.341, 0.502, 8.181], [9.893, 4.468, 9.328], [0.103, 10.375, 9.888], [9.128, 7.017, 8.591], [2.079, 3.511, 6.78], [2.883, 8.018, 3.292], [3.587, 3.818, 4.295], [2.574, 8.838, 7.141], [8.754, 0.228, 7.796], [9.62, 4.949, 1.638], [10.012, 3.07, 6.163], [2.737, 6.378, 5.654], [7.57, 1.78, 0.305], [2.31, 5.878, 1.211], [6.864, 8.541, 9.718], [7.282, 9.917, 1.393], [1.054, 1.977, 4.272], [6.181, 6.094, 9.927], [0.531, 6.401, 10.252], [6.942, 3.702, 9.357], [3.687, 1.232, 4.811], [2.376, 0.672, 10.053], [9.746, 1.981, 9.047], [0.429, 7.598, 6.055], [5.21, 7.405, 7.827], [7.035, 8.704, 3.822]], "Si": [[10.236, 0.395, 8.417], [6.575, 4.117, 6.487], [1.133, 8.991, 6.415], [4.888, 0.496, 8.82], [7.169, 7.485, 4.966], [6.994, 8.435, 0.716], [1.811, 7.174, 0.368], [10.241, 5.984, 8.914], [1.209, 6.205, 6.182], [6.082, 4.573, 10.395], [4.877, 0.11, 4.586]]}}, "structure_relaxed_by_dft": {"cubic_cell_side_angstrom": 10.576, "positions_angstrom": {"Hf": [[7.707, 1.922, 8.788], [2.084, 9.446, 9.128], [0.376, 3.265, 7.897], [3.716, 2.82, 6.225], [10.537, 3.618, 4.329], [8.419, 3.112, 1.637], [0.822, 4.311, 0.758], [2.697, 2.192, 3.112], [5.994, 0.978, 1.507], [1.058, 9.075, 3.02], [4.893, 8.08, 3.25], [8.454, 10.131, 3.18], [2.385, 5.91, 3.459], [9.261, 6.709, 2.708], [7.094, 7.045, 8.161], [5.332, 4.241, 3.214], [0.835, 0.863, 0.863], [3.317, 2.573, 9.944]], "Mg": [[7.426, 10.225, 6.485], [0.047, 0.964, 5.597], [7.608, 2.107, 4.84], [4.121, 7.699, 6.317], [4.818, 7.763, 9.689]], "O": [[9.671, 8.563, 3.515], [4.757, 2.455, 2.398], [2.257, 2.571, 1.119], [4.49, 9.206, 5.072], [7.506, 8.204, 6.368], [8.165, 6.35, 4.304], [2.107, 0.308, 2.406], [4.387, 5.945, 2.874], [8.138, 7.47, 1.3], [8.759, 3.363, 3.603], [10.291, 2.552, 1.081], [5.026, 10.354, 2.95], [8.809, 0.454, 4.936], [4.971, 1.181, 10.312], [0.709, 6.937, 2.823], [1.691, 3.646, 9.518], [7.293, 5.455, 6.925], [6.649, 4.32, 1.434], [0.779, 1.213, 7.471], [7.408, 2.746, 6.883], [6.173, 0.704, 5.287], [4.542, 4.026, 10.446], [1.439, 8.634, 0.886], [3.926, 1.641, 8.043], [4.141, 9.654, 9.025], [1.067, 9.864, 5.046], [2.802, 7.567, 9.708], [5.622, 6.909, 4.849], [0.7, 5.605, 7.625], [5.027, 4.027, 7.004], [7.444, 1.531, 2.801], [6.4, 3.837, 4.837], [1.443, 4.107, 2.815], [0.652, 5.372, 4.9], [10.179, 10.517, 2.172], [0.352, 9.454, 7.755], [5.45, 8.075, 1.253], [6.323, 0.482, 8.166], [9.834, 4.456, 9.296], [0.103, 10.335, 9.871], [9.124, 7.044, 8.591], [2.068, 3.51, 6.767], [2.876, 8.013, 3.291], [3.579, 3.832, 4.29], [2.574, 8.819, 7.135], [8.733, 0.217, 7.784], [9.611, 4.937, 1.646], [9.985, 3.07, 6.131], [2.742, 6.37, 5.643], [7.55, 1.771, 0.313], [2.324, 5.854, 1.21], [6.853, 8.545, 9.69], [7.263, 9.908, 1.393], [1.047, 1.979, 4.253], [6.174, 6.094, 9.912], [0.532, 6.357, 10.242], [6.943, 3.69, 9.362], [3.675, 1.236, 4.802], [2.365, 0.679, 10.02], [9.732, 1.966, 9.04], [0.434, 7.587, 6.028], [5.212, 7.399, 7.808], [7.026, 8.679, 3.812]], "Si": [[10.217, 0.385, 8.402], [6.57, 4.103, 6.509], [1.139, 8.98, 6.396], [4.865, 0.484, 8.804], [7.16, 7.461, 4.959], [6.98, 8.43, 0.708], [1.823, 7.139, 0.354], [10.208, 5.973, 8.901], [1.211, 6.19, 6.169], [6.07, 4.571, 10.386], [4.863, 0.111, 4.58]]}}, "run_times": ["melt and quench on the learned potential PET-MAD-S 1.6 (with VASP's single points, to correct its pressure), 6 runs (97 to 102 atoms): 8,172 to 12,163 s each on 4 vCPUs (AMD EPYC).", "r²SCAN+rVV10 relaxation in VASP, 6 runs (97 to 102 atoms): 235 to 542 s each on 16 vCPUs (AMD EPYC, Intel Xeon).", "r²SCAN response to a field in VASP, 4 runs (99 to 102 atoms): 866 to 2,011 s each on 16 vCPUs (AMD EPYC, Intel Xeon).", "r²SCAN+rVV10 force constants in VASP, 4 runs (99 to 102 atoms): 450 to 1,008 s each on 16 vCPUs (AMD EPYC, Intel Xeon).", "r²SCAN+rVV10 elastic constants in VASP, 6 runs (97 to 102 atoms): 640 to 1,887 s each on 16 vCPUs (AMD EPYC, Intel Xeon).", "HSE06 levels in VASP, 4 runs (99 to 102 atoms): 124 to 313 s each on 16 vCPUs (AMD EPYC, Intel Xeon).", "r²SCAN optical spectrum in VASP, 4 runs (99 to 102 atoms): 549 to 1,343 s each on 16 vCPUs (AMD EPYC, Intel Xeon)."]}